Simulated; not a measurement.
{"formula": "Ce4AmO10", "space_group": "I4/mmm", "property": "magnetic ground state among collinear orders", "method": {"name": "r²SCAN", "program": "dft", "known_error": "On compounds of Ce, Yb and the actinides in our tests, it told rightly whether a magnet has a net moment or is an antiferromagnet in 29 of 41, and gave moments to 30 of 43 that have no magnetic order."}, "notes": ["The moments are spins alone, and a site's is that within a sphere whose radius is about 0.4 of its atom's shortest bond.", "A label such as Ce2 counts that element's sites, in the structure's order.", "The values with spin–orbit coupling rest on a further run, with no atom moved and the spins started along c. All the others leave it out.", "The polarisation is averaged over about 0.1 eV.", "Nearly all the compounds of Am from which the hull is built are copies of like elements' compounds, so a missing competing phase is likelier than usual.", "r²SCAN leaves the 4f electron of trivalent Ce at the Fermi level, which can make an insulator a metal. A partly filled 4f shell has several states in r²SCAN, and a calculation can end in one that is up to 0.1 eV per atom above the lowest.", "A partly filled 5f shell has several states in r²SCAN, and a calculation can end in one that is up to 0.1 eV per atom above the lowest, with another gap and another ranking of the magnetic orders. In our tests against measurement, r²SCAN bound trivalent americium too weakly, by about 0.8 eV for each Am atom, and tetravalent by 0.4. So it can make americium divalent where it really isn't.", "The moments on americium are the spins alone, without the orbital moment. In trivalent americium, the usual kind, the orbital moment cancels the spin, so americium may really have no moment.", "r²SCAN can give a metal moments that are too large, or that the real one lacks, and can choose the wrong order."], "caution": "Some of these results are doubtful; see the notes after them.", "structure": {"cell": {"a": 3.832, "c": 27.196}, "sites": [["Ce", "4e", 0, 0, 0.1999], ["Ce", "4e", 0, 0, 0.4002], ["Am", "2a", 0, 0, 0], ["O", "4d", 0, 0.5, 0.25], ["O", "8g", 0, 0.5, 0.0495], ["O", "8g", 0, 0.5, 0.1498]], "relaxed_in": "r²SCAN", "starting_structure": "a guess, made by putting other elements into another crystal's structure, with its cell estimated from like compounds, by learned potentials and a fit to DFT's volumes"}, "values": {"magnetic_order": "ferromagnetic", "kind_of_order_is_decided_in_this_method": false, "net_moment_μB_per_formula_unit": 5.0, "magnetisation_T": 0.29, "site_moments_μB": {"Ce2": 0.04, "Am": 4.81, "O2": -0.09}, "spin_polarisation_at_fermi_level_percent": 100, "whole_band_gap_of_the_insulating_spin_eV": 2.31, "with_spin_orbit": {"sizes_of_spin_moments_μB": {"Am": 4.58}, "net_spin_moment_μB_per_formula_unit": 4.83}, "without_it_on_the_same_k_points": {"sizes_of_spin_moments_μB": {"Am": 4.81}, "net_spin_moment_μB_per_formula_unit": 5.0}, "list_of_orders": [{"order": "parallel spins", "energy_meV_per_magnetic_atom": 0}, {"order": "spins opposed in none of the Am–Am pairs at 3.83 Å and all at 13.87 Å", "energy_meV_per_magnetic_atom": 0.1}, {"order": "spins opposed in 1/4 of the Am–Am pairs at 3.83 Å and 1/4 at 13.87 Å", "energy_meV_per_magnetic_atom": 35}, {"order": "spins opposed in half of the Am–Am pairs at 3.83 Å and half at 13.87 Å", "energy_meV_per_magnetic_atom": 40}, {"order": "spins opposed in all of the Am–Am pairs at 3.83 Å and half at 13.87 Å", "energy_meV_per_magnetic_atom": 146}]}, "ground_state": {"method": "r²SCAN", "program": "dft", "energy_above_hull_meV_per_atom": 8}, "notes_on_the_results": {"notes": ["By their coarse meshes of k-points, the list's energies can be several meV off.", "The magnetic order is undecided, since the lowest states are too close to rank with confidence. One of them has opposed spins and no net moment, and the values are for another.", "This is the lowest state found from five collinear starts. The list's distances and energies, per Am, are from rougher runs with fewer k-points, on the structure relaxed from parallel spins. With the full k-points, and relaxed only where that promised a gain, the best other state lies within 0.1 meV per Am of it.", "The ground state's Fermi level lies about 0.5 eV below a gap of about 0.4 eV, with 1 hole between them for every 15 atoms. It is a half-metal, with its gap in the minority spin. r²SCAN puts the filled 5f levels of americium too high and the empty ones too low, which can close a gap, and then makes its magnetic order and spin polarisation unreliable. Such salts are usually insulators, so the real crystal may well have a gap.", "Spin–orbit coupling takes the ground state's density of states at the Fermi level from 0.10 to 0.13 per eV per atom."]}}